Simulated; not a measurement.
{"formula": "C8H5NOS2", "space_group": "Pna2_1", "property": "band gap", "method": {"name": "HSE06, without phonons or spin–orbit coupling, but for the values that name the coupling", "program": "dft", "known_error": ""}, "notes": ["HSE06's band edges were sought on its k-mesh, at points where the ground state's bands lie at or near their edges, and where its own levels pointed to a narrower gap. So a place that symmetry doesn't fix is usually taken from those bands, and is only rough.", "Coordinates of k are in the reciprocal axes of the conventional cell."], "structure": {"cell": {"a": 11.069, "b": 5.376, "c": 12.976}, "sites": [["C", "4a", 0.0061, 0.0417, 0], ["C", "4a", 0.0386, 0.5535, 0.3363], ["C", "4a", 0.0431, 0.8621, 0.0699], ["C", "4a", 0.0683, 0.3875, 0.8803], ["C", "4a", 0.0945, 0.1935, 0.9556], ["C", "4a", 0.115, 0.7685, 0.7612], ["C", "4a", 0.165, 0.8379, 0.0938], ["C", "4a", 0.2454, 0.0009, 0.0472], ["H", "4a", 0.023, 0.2547, 0.6077], ["H", "4a", 0.0889, 0.9336, 0.4817], ["H", "4a", 0.1236, 0.6456, 0.3533], ["H", "4a", 0.1586, 0.4936, 0.5643], ["H", "4a", 0.1976, 0.6983, 0.147], ["O", "4a", 0.1621, 0.9414, 0.7169], ["N", "4a", 0.2122, 0.174, 0.9798], ["S", "4a", 0.0414, 0.3109, 0.2499], ["S", "4a", 0.1932, 0.5636, 0.8436]], "relaxed_in": "r²SCAN+rVV10", "starting_structure": "a measured one from the Crystallography Open Database"}, "values": {"band_gap_eV": 3.65, "gap_type": "indirect, but nearly direct", "valence_top_at": "near k = (0.5, 0.31, 0.25)", "conduction_bottom_at": "Γ", "least_direct_gap_eV": 3.67, "least_direct_gap_at": "near k = (0.19, 0, 0)", "band_gap_with_spin_orbit_eV": 3.65}, "ground_state": {"method": "r²SCAN+rVV10", "program": "dft", "energy_above_hull_meV_per_atom": 258, "band_gap_eV": 2.94, "magnetic_order": "none"}, "notes_on_the_results": {"notes": ["Spin–orbit coupling doesn't change the gap in r²SCAN on this structure, and so is taken not to change HSE06's.", "The remaining notes are on the crystal's structure and ground state.", "Its volume ends 5% smaller than in the measured structure from which it began. The calculation leaves out thermal and zero-point expansion."]}, "run_times": {"this_property": ["HSE06 single point with band energies (68 atoms, 12 k-points, bands at 6 k-points): 1.8 min on 32 vCPUs (Intel Xeon).", "r²SCAN single point (68 atoms, 12 k-points): 39 s on 4 vCPUs (Intel Xeon).", "r²SCAN single point (68 atoms, 60 k-points): 32 s on 16 vCPUs (Intel Xeon).", "r²SCAN single point with band energies, 3 runs (68 atoms, 12 k-points): from 24 s (bands at 7 k-points) to 55 s (bands at 37 k-points) on 16 vCPUs (Intel Xeon), summing to 2.1 min.", "r²SCAN+SOC single point with band energies (68 atoms, 12 k-points, with a search for the band edges over many further k-points): 4.5 min on 16 vCPUs (Intel Xeon).", "Together these used 2.9 vCPU-hours.", "Of these, the runs added for a study of the band edges with spin–orbit coupling (methods run: r²SCAN, r²SCAN+SOC) used 1.9 vCPU-hours.", "A calculation may also rest on runs that weren't added for it."]}}